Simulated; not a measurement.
{"material": "P6/mmm La₁₀Si₈O₃(10-10) on P-6m2 NbN(10-10)", "family": "joints between two conductors", "design": {"substrate": "NbN P-6m2", "film": "La10Si8O3", "fit": 1}, "method": "One abrupt interface between two stoichiometric slabs in vacuum, at 0 K, with the film strained to the substrate. Indices are on the axes of each space group's standard setting. Each crystal was relaxed beforehand in r²SCAN+rVV10 in VASP. The learned potential PET-MAD ranked its faces and endings, and with D3 chose the arrangement, and but for magnetic metals and some other magnets set the film's thinning and inner displacements and each slab's far face, which DFT holds as they are. r²SCAN+rVV10 in our DFT code (PAW, 480 eV, dipole correction) relaxed up to 6 Å on each side of the interface, and the same atoms of each slab alone, for up to three pairs of endings. The values are those of the pair with the highest work of separation less the cost of its two cuts, which is the potential's less what the bare slabs gain in DFT.", "check_against_measurements": {"summary": "The works were compared with published values for 30 pairs. The 6 pairs of solid elements, whose values rest on estimated surface energies, were 0.27 J/m² off (root mean square), but the 24 of a metal on a carbide, nitride or boride, mostly measured as liquid drops and then raised by 28% (the median by which the solid metals' calculated surface energies exceed their liquids' measured surface tensions), were 1.3 J/m² too high on average, and their differences hardly beat predicting none (1.15 against 1.26 J/m²). The work functions of 41 faces, nearly all of elements, were 0.31 eV off, and 0.11 eV too low on average. Works between other compounds, and the distance, are unchecked. About a fifth of the library was added after this comparison: most of its magnets, ordered alloys and semimetals, every crystal of over 24 atoms, and those with Pr, Nd or a noble gas.", "properties": {"work of separation": {"bar": "missed, with an error in a change of 1.18 J/m², against a bar of 0.45 and 1.44 for predicting no change", "least_change_taken_as_resolved": "1.45 J/m²"}, "contact potential": {"bar": "missed, with an error in a change of 0.41 eV, against a bar of 0.30 and 0.82 for predicting no change", "least_change_taken_as_resolved": "0.45 eV"}}}, "warnings": ["Nothing tests how far the two crystals would react in time, or whether this interface could be grown. Other faces, endings or oxygen contents can give very different values."], "caution": "Some of these results are doubtful; see the notes after them.", "substrate": {"formula": "NbN", "space_group": "P-6m2", "lattice_lengths_A": [2.948, 2.948, 2.873], "face": "(10-10)", "cells_in_the_ending": 1, "outer_planes_before_relaxing": "N, Nb at 0.9 Å, N at 2.6 Å", "on_the_relaxed_bare_face": "each element's outermost atom lies at a depth of 0.0 Å for N and 0.6 Å for Nb", "bare_work_function_eV": 5.6}, "film": {"formula": "La10Si8O3", "space_group": "P6/mmm", "lattice_lengths_A": [10.943, 10.943, 4.663], "face": "(10-10)", "cells_in_the_ending": 1, "outer_planes_before_relaxing": "La₂Si₂, Si at 1.2 Å, La at 2.0 Å, La₂O₂ at 2.7 Å", "on_the_relaxed_bare_face": "each element's outermost atom lies at a depth of 0.0 Å for La, 0.1 Å for Si and 2.4 Å for O", "note": "The lattice lengths are the unstrained crystal's, and the bare levels the strained film's.", "bare_work_function_eV": 3.04}, "fit": "2 cells of La₁₀Si₈O₃(10-10) on 12 of NbN(10-10), with [0001] along [1-219], in 101.6 Å² and 204 atoms; the film is strained by +3.9% and −4.1% in the plane and +0.7% along its normal", "values": {"work_of_separation_J_per_m2": 2.04, "shortest_distance_across_A": 1.79, "contact_potential_eV": -2.56}, "standard_errors": {}, "definitions": {"work_of_separation_J_per_m2": "The energy to part the interface into two relaxed slabs, with the film still strained.", "shortest_distance_across_A": "The shortest distance between an atom of the substrate and one of the film.", "contact_potential_eV": "The film's work function less the substrate's, on the bare faces that join."}, "search": ["the learned potential PET-MAD, with D3's dispersion, relaxed 30 placings of 3 pairs of endings, and has a work of separation of 2.30 J/m² for this one", "NbN ends, before relaxing and in one cell of its face, in N, Nb at 0.9 Å, N at 2.6 Å", "La₁₀Si₈O₃ ends, before relaxing and in one cell of its face, in La₂Si₂, Si at 1.2 Å, La at 2.0 Å, La₂O₂ at 2.7 Å"], "other_endings": ["in the same DFT with La₁₀Si₈O₃ ending in LaO, La at 0.8 Å, Si at 1.6 Å, La₂Si₂ at 2.7 Å (the cut goes through a plane of La₂O₂, and leaves it partly filled, with LaO), which ranks 0.19 J/m² behind: contact potential −3.14 eV and work of separation 1.79 J/m², with a bare work function of 2.45 eV for La₁₀Si₈O₃ and La–N nearest across (its joined cell's furthest atom, of La, moved 2.29 Å; less sure, for a rearranged joined cell, the start of a reaction or of mixing and a slab that may have changed form)", "in the same DFT with La₁₀Si₈O₃ ending in La₂Si₂O, La₂Si₂ at 2.0 Å, which ranks 0.47 J/m² behind: contact potential −2.70 eV and work of separation 1.57 J/m², with a bare work function of 2.89 eV for La₁₀Si₈O₃ and Si–N nearest across (its joined cell's furthest atom, of O, moved 0.60 Å; less sure, for a slab that may have changed form)"], "bonding": "shortest distance across 1.79 Å (Si–N, the film's atom first); contacts within 1.17 times their covalent radii and 0.7 Å of both atoms' shortest: Si–N 3.0 per nm² at 1.79–1.83 Å, La–N 10.8 per nm² at 2.43–3.12 Å, La–Nb 2.0 per nm² at 2.92–3.23 Å", "structure": {"cell_A": [[8.618, 2.948, 0.0], [0.0, 11.792, 0.0], [0.0, 0.0, 44.8]], "symbols": "Nb N Nb N Nb N Nb N Nb N Nb N Nb N Nb N Nb N Nb N Nb N Nb N Nb N Nb N Nb N Nb N Nb N Nb N Nb N Nb N Nb N Nb N Nb N Nb N Nb N Nb N Nb N Nb N Nb N Nb N Nb N Nb N Nb N Nb N Nb N Nb N Nb N Nb N Nb N Nb N Nb N Nb N Nb N Nb N Nb N Nb N Nb N Nb N Nb N Nb N Nb N Nb N Nb N Nb N Nb N Nb N Nb N Nb N Nb N Nb N La La Si Si O La La Si Si Si La La La O O La Si Si Si La La La La Si Si O La La Si Si Si La La La O O La Si Si Si La La La La Si Si O La La Si Si Si La La La O O La Si Si Si La La La La Si Si O La La Si Si Si La La La O O La Si Si Si La La", "substrate_atoms": 120, "positions_from_the_learned_potential_A": [[8.62, 5.89, 7.23], [1.43, 1.47, 8.07], [8.62, 4.42, 9.76], [1.43, 11.79, 10.62], [0.0, 2.95, 12.32], [1.44, 1.47, 13.17], [0.0, 1.47, 14.85], [1.44, 11.8, 15.72], [8.59, 2.98, 17.41], [1.39, 1.45, 18.21], [8.62, 8.84, 7.23], [1.43, 4.42, 8.07], [8.62, 7.37, 9.76], [1.43, 2.95, 10.62], [0.0, 5.9, 12.32], [1.44, 4.42, 13.17], [0.01, 4.43, 14.86], [1.47, 2.94, 15.69], [0.01, 2.95, 17.29], [1.46, 4.36, 18.16], [8.62, 11.79, 7.23], [1.43, 7.37, 8.07], [8.62, 10.32, 9.76], [1.43, 5.9, 10.62], [0.0, 8.84, 12.32], [1.44, 7.37, 13.17], [0.0, 7.37, 14.91], [1.43, 5.89, 15.73], [0.01, 5.86, 17.47], [1.48, 7.32, 18.21], [8.62, 14.74, 7.23], [1.43, 10.31, 8.07], [8.62, 13.27, 9.76], [1.43, 8.84, 10.62], [0.0, 11.79, 12.32], [1.44, 10.32, 13.17], [0.0, 10.31, 14.9], [1.42, 8.85, 15.77], [8.59, 11.81, 17.59], [1.44, 10.39, 18.19], [2.87, 5.89, 7.23], [4.31, 4.42, 8.07], [2.87, 4.42, 9.76], [4.31, 2.95, 10.62], [2.87, 5.9, 12.32], [4.31, 4.42, 13.17], [2.88, 4.42, 14.88], [4.31, 2.95, 15.73], [2.87, 2.93, 17.48], [4.32, 4.43, 18.18], [2.87, 8.84, 7.23], [4.31, 7.37, 8.07], [2.87, 7.37, 9.76], [4.31, 5.9, 10.62], [2.87, 8.84, 12.32], [4.31, 7.37, 13.17], [2.87, 7.37, 14.89], [4.31, 5.9, 15.73], [2.87, 5.85, 17.41], [4.29, 7.38, 18.23], [2.87, 11.79, 7.23], [4.31, 10.31, 8.07], [2.87, 10.32, 9.76], [4.31, 8.84, 10.62], [2.87, 11.79, 12.32], [4.31, 10.32, 13.17], [2.87, 10.31, 14.89], [4.29, 8.85, 15.75], [2.84, 8.88, 17.46], [4.29, 10.32, 18.23], [2.87, 2.95, 7.23], [4.31, 13.26, 8.07], [2.87, 1.47, 9.76], [4.31, 11.79, 10.62], [2.87, 2.95, 12.32], [4.31, 1.47, 13.17], [2.88, 1.47, 14.88], [4.31, 11.79, 15.73], [2.86, 11.83, 17.45], [4.36, 13.27, 18.21], [5.75, 5.89, 7.23], [7.18, 4.42, 8.07], [5.74, 4.42, 9.76], [7.18, 2.95, 10.62], [5.75, 5.9, 12.32], [7.18, 4.42, 13.17], [5.74, 4.43, 14.88], [7.18, 2.95, 15.71], [5.75, 2.97, 17.43], [7.22, 4.48, 18.13], [5.75, 8.84, 7.23], [7.18, 7.37, 8.07], [5.74, 7.37, 9.76], [7.18, 5.9, 10.62], [5.75, 8.84, 12.32], [7.18, 7.37, 13.17], [5.74, 7.37, 14.88], [7.16, 5.9, 15.69], [5.78, 5.89, 17.47], [7.21, 7.36, 18.24], [5.75, 11.79, 7.23], [7.18, 10.31, 8.07], [5.74, 10.32, 9.76], [7.18, 8.84, 10.62], [5.75, 11.79, 12.32], [7.18, 10.32, 13.17], [5.75, 10.32, 14.89], [7.18, 8.84, 15.73], [5.76, 8.83, 17.43], [7.14, 10.26, 18.19], [5.75, 2.95, 7.23], [7.18, 13.26, 8.07], [5.74, 13.27, 9.76], [7.18, 11.79, 10.62], [5.75, 2.95, 12.32], [7.18, 13.27, 13.17], [5.75, 13.26, 14.88], [7.19, 11.79, 15.75], [5.76, 11.79, 17.42], [7.13, 13.31, 18.22], [6.89, 9.77, 37.36], [6.91, 3.82, 37.57], [5.66, 6.86, 37.47], [8.13, 12.65, 37.39], [0.43, 1.64, 36.98], [8.26, 6.48, 35.55], [1.2, 11.58, 35.44], [8.6, 11.58, 35.36], [5.21, 7.89, 35.42], [6.9, 3.88, 34.28], [6.94, 9.66, 33.44], [7.98, 12.99, 32.64], [5.82, 6.37, 32.69], [1.41, 11.07, 32.73], [7.87, 7.39, 32.75], [0.47, 1.57, 31.93], [0.44, 7.55, 31.1], [7.35, 2.76, 29.98], [6.43, 4.97, 29.99], [7.68, 7.86, 29.92], [1.77, 10.19, 29.85], [0.43, 1.66, 27.91], [4.73, 8.99, 27.85], [7.83, 13.45, 27.91], [5.95, 6.09, 27.91], [6.82, 9.92, 28.07], [1.74, 10.25, 25.93], [7.72, 7.79, 25.84], [6.42, 4.97, 25.83], [7.36, 2.76, 25.85], [4.82, 8.96, 24.7], [0.55, 1.39, 23.93], [5.91, 6.53, 22.93], [7.96, 12.74, 23.25], [7.83, 7.45, 21.8], [1.54, 10.79, 23.38], [7.02, 9.26, 20.49], [6.9, 3.8, 21.83], [4.24, 7.76, 19.98], [0.12, 8.66, 20.76], [1.18, 11.42, 20.4], [8.49, 5.84, 20.15], [2.58, 8.29, 37.36], [2.6, 2.34, 37.57], [1.35, 5.39, 37.47], [3.82, 11.18, 37.39], [4.74, 3.11, 36.98], [3.95, 5.01, 35.55], [5.51, 13.05, 35.44], [4.29, 10.11, 35.36], [0.9, 6.42, 35.42], [2.59, 2.41, 34.28], [2.63, 8.19, 33.44], [3.67, 11.52, 32.64], [1.51, 4.89, 32.69], [5.72, 12.54, 32.73], [3.56, 5.91, 32.75], [4.78, 3.04, 31.93], [4.75, 9.03, 31.1], [3.04, 1.28, 29.98], [2.12, 3.5, 29.99], [3.37, 6.38, 29.92], [6.08, 11.66, 29.85], [4.74, 3.13, 27.91], [0.42, 7.52, 27.85], [3.52, 11.97, 27.91], [1.64, 4.62, 27.91], [2.51, 8.44, 28.07], [6.05, 11.72, 25.93], [3.41, 6.32, 25.84], [2.11, 3.5, 25.83], [3.05, 1.29, 25.85], [0.59, 7.42, 24.83], [4.74, 3.07, 23.92], [1.26, 5.0, 22.95], [3.81, 11.42, 22.97], [3.6, 5.8, 23.03], [5.66, 12.63, 23.5], [2.65, 8.19, 22.49], [2.57, 2.29, 21.8], [1.54, 6.99, 19.94], [4.11, 10.24, 20.05], [5.76, 13.13, 20.32], [3.79, 4.72, 20.5]], "relaxed_positions_A": [[8.62, 5.89, 7.23], [1.43, 1.47, 8.07], [8.62, 4.42, 9.76], [1.43, 11.79, 10.62], [0.0, 2.95, 12.32], [1.44, 1.47, 13.17], [0.0, 1.47, 14.85], [1.43, 11.79, 15.72], [8.58, 2.98, 17.41], [1.39, 1.45, 18.19], [8.62, 8.84, 7.23], [1.43, 4.42, 8.07], [8.62, 7.37, 9.76], [1.43, 2.95, 10.62], [0.0, 5.9, 12.32], [1.44, 4.42, 13.17], [0.0, 4.44, 14.86], [1.46, 2.94, 15.69], [0.02, 2.96, 17.31], [1.47, 4.37, 18.12], [8.62, 11.79, 7.23], [1.43, 7.37, 8.07], [8.62, 10.32, 9.76], [1.43, 5.9, 10.62], [0.0, 8.84, 12.32], [1.44, 7.37, 13.17], [-0.0, 7.38, 14.9], [1.44, 5.9, 15.73], [0.0, 5.87, 17.47], [1.48, 7.34, 18.16], [8.62, 14.74, 7.23], [1.43, 10.31, 8.07], [8.62, 13.27, 9.76], [1.43, 8.84, 10.62], [0.0, 11.79, 12.32], [1.44, 10.32, 13.17], [-0.0, 10.31, 14.89], [1.43, 8.85, 15.77], [8.58, 11.81, 17.55], [1.42, 10.38, 18.16], [2.87, 5.89, 7.23], [4.31, 4.42, 8.07], [2.87, 4.42, 9.76], [4.31, 2.95, 10.62], [2.87, 5.9, 12.32], [4.31, 4.42, 13.17], [2.88, 4.42, 14.87], [4.31, 2.95, 15.73], [2.87, 2.93, 17.46], [4.32, 4.44, 18.17], [2.87, 8.84, 7.23], [4.31, 7.37, 8.07], [2.87, 7.37, 9.76], [4.31, 5.9, 10.62], [2.87, 8.84, 12.32], [4.31, 7.37, 13.17], [2.87, 7.38, 14.89], [4.31, 5.9, 15.74], [2.88, 5.85, 17.41], [4.29, 7.36, 18.2], [2.87, 11.79, 7.23], [4.31, 10.31, 8.07], [2.87, 10.32, 9.76], [4.31, 8.84, 10.62], [2.87, 11.79, 12.32], [4.31, 10.32, 13.17], [2.87, 10.31, 14.88], [4.3, 8.85, 15.75], [2.84, 8.88, 17.45], [4.28, 10.34, 18.16], [2.87, 2.95, 7.23], [4.31, 13.26, 8.07], [2.87, 1.47, 9.76], [4.31, 11.79, 10.62], [2.87, 2.95, 12.32], [4.31, 1.47, 13.17], [2.88, 1.47, 14.87], [4.31, 11.79, 15.72], [2.86, 11.84, 17.42], [4.36, 13.26, 18.17], [5.75, 5.89, 7.23], [7.18, 4.42, 8.07], [5.74, 4.42, 9.76], [7.18, 2.95, 10.62], [5.75, 5.9, 12.32], [7.18, 4.42, 13.17], [5.74, 4.43, 14.87], [7.17, 2.95, 15.72], [5.74, 2.97, 17.42], [7.21, 4.49, 18.11], [5.75, 8.84, 7.23], [7.18, 7.37, 8.07], [5.74, 7.37, 9.76], [7.18, 5.9, 10.62], [5.75, 8.84, 12.32], [7.18, 7.37, 13.17], [5.74, 7.38, 14.88], [7.17, 5.91, 15.69], [5.79, 5.89, 17.44], [7.23, 7.36, 18.21], [5.75, 11.79, 7.23], [7.18, 10.31, 8.07], [5.74, 10.32, 9.76], [7.18, 8.84, 10.62], [5.75, 11.79, 12.32], [7.18, 10.32, 13.17], [5.74, 10.31, 14.88], [7.18, 8.84, 15.74], [5.76, 8.83, 17.44], [7.14, 10.27, 18.16], [5.75, 2.95, 7.23], [7.18, 13.26, 8.07], [5.74, 13.27, 9.76], [7.18, 11.79, 10.62], [5.75, 2.95, 12.32], [7.18, 13.27, 13.17], [5.75, 13.26, 14.87], [7.19, 11.79, 15.75], [5.75, 11.79, 17.4], [7.11, 13.28, 18.17], [6.89, 9.71, 37.45], [6.9, 3.76, 37.66], [5.65, 6.81, 37.56], [8.12, 12.6, 37.48], [0.43, 1.58, 37.07], [8.25, 6.43, 35.64], [1.19, 11.52, 35.54], [8.59, 11.52, 35.45], [5.2, 7.83, 35.51], [6.89, 3.83, 34.37], [6.93, 9.61, 33.54], [7.97, 12.94, 32.73], [5.81, 6.31, 32.78], [1.41, 11.01, 32.83], [7.87, 7.33, 32.85], [0.46, 1.51, 32.02], [0.44, 7.5, 31.2], [7.34, 2.7, 30.07], [6.42, 4.92, 30.08], [7.67, 7.8, 30.02], [1.77, 10.13, 29.95], [0.42, 1.6, 28.01], [4.72, 8.94, 27.95], [7.82, 13.39, 28.0], [5.94, 6.04, 28.0], [6.81, 9.86, 28.16], [1.74, 10.19, 26.02], [7.71, 7.74, 25.94], [6.42, 4.91, 25.92], [7.35, 2.71, 25.94], [4.75, 8.92, 24.83], [0.57, 1.32, 24.02], [5.9, 6.55, 23.03], [7.94, 12.68, 23.31], [7.85, 7.39, 21.88], [1.52, 10.79, 23.47], [7.09, 9.22, 20.56], [6.89, 3.76, 21.91], [4.44, 7.78, 19.94], [0.1, 8.69, 20.78], [1.29, 11.38, 20.44], [8.38, 5.76, 20.21], [2.58, 8.24, 37.45], [2.59, 2.29, 37.66], [1.35, 5.33, 37.56], [3.81, 11.12, 37.48], [4.74, 3.06, 37.07], [3.94, 4.95, 35.64], [5.5, 13.0, 35.54], [4.29, 10.05, 35.45], [0.89, 6.36, 35.51], [2.58, 2.35, 34.37], [2.62, 8.13, 33.54], [3.66, 11.46, 32.73], [1.5, 4.84, 32.78], [5.72, 12.48, 32.83], [3.56, 5.86, 32.85], [4.77, 2.99, 32.02], [4.74, 8.97, 31.2], [3.04, 1.23, 30.07], [2.11, 3.44, 30.08], [3.36, 6.33, 30.02], [6.08, 11.61, 29.95], [4.73, 3.08, 28.01], [0.41, 7.46, 27.95], [3.51, 11.92, 28.0], [1.64, 4.56, 28.0], [2.51, 8.39, 28.16], [6.04, 11.67, 26.02], [3.4, 6.26, 25.94], [2.11, 3.44, 25.92], [3.04, 1.23, 25.94], [0.57, 7.35, 24.9], [4.72, 3.01, 24.0], [1.26, 4.9, 23.04], [3.85, 11.28, 23.0], [3.61, 5.72, 23.14], [5.62, 12.58, 23.57], [2.59, 8.06, 22.47], [2.58, 2.25, 21.77], [1.38, 6.92, 19.9], [4.23, 10.2, 19.99], [5.74, 13.11, 20.35], [3.92, 4.73, 20.55]], "largest_force_eV_per_A": 0.051}, "notes_on_the_results": {"warnings": ["The joined cell has rearranged, moving an atom of La in La₁₀Si₈O₃ by 2.0 Å, and another search could end elsewhere.", "In the joined cell, through much of the slab of La₁₀Si₈O₃, some distances between neighbours have changed by about 0.3 Å beyond any strain, so it may no longer have the structure that is named."]}, "run_times": ["structure search with the learned potential PET-MAD and D3 (204 atoms): 319 s on 16 vCPUs (Intel Xeon).", "r²SCAN+rVV10 relaxation of a slab in our DFT code, 5 runs (84 to 204 atoms): 102 to 1,144 s each on 16 vCPUs (Intel Xeon).", "r²SCAN+rVV10 single point of a slab in our DFT code, 2 runs (204 atoms): 296 to 521 s each on 60 vCPUs (AMD EPYC, Intel Xeon).", "r²SCAN+rVV10 single point of a slab in our DFT code, 3 runs (84 to 120 atoms): 133 to 294 s each on 16 vCPUs (Intel Xeon).", "r²SCAN+rVV10 relaxation of a slab in our DFT code, 3 runs (84 to 204 atoms): 576 to 5,544 s each on 16 vCPUs (Intel Xeon).", "r²SCAN+rVV10 single point of a slab in our DFT code (204 atoms): 2,678 s on 60 vCPUs (Intel Xeon).", "r²SCAN+rVV10 single point of a slab in our DFT code (84 atoms): 700 s on 16 vCPUs (Intel Xeon)."]}